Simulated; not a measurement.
{"formula": "KNaO", "space_group": "P4/nmm", "property": "Seebeck coefficient against doping and temperature", "of": {"carriers": "holes"}, "method": {"name": "Boltzmann equation at a constant relaxation time, on HSE06's bands with spin–orbit coupling, as our own script fitted them to its levels and r²SCAN's", "program": "The DFT code and BoltzTraP2 26.3.1", "known_error": "In our only tests with gaps over 1 eV in r²SCAN, on three oxides and TiCoSb, whose gaps reach 2.2 eV, it fell short of all 14 measured coefficients, typically by a third."}, "notes": ["BoltzTraP2 interpolated the bands from 98 k-points that symmetry leaves distinct, and misses further points near the edges by about 4 meV.", "Each mass is that of one parabolic band with as many holes and the same conductivity or Seebeck coefficient.", "The values without an axis are for grains of all orientations side by side.", "While one sign of carrier conducts, the coefficient depends on how the relaxation time changes with energy, and not on its length. The second set of values has scattering in proportion to the density of states, which in doped crystals missed measurements by more, nearly always falling short, and sometimes had the wrong sign.", "Doping only moves the Fermi level in the static crystal's bands, which is crude at 10²¹ per cm³. Phonon drag and polarons are left out, and whether the crystal can be so doped or so heated isn't calculated.", "The remaining notes are on the crystal's structure and ground state.", "The gap in r²SCAN is typically 20 to 30% too narrow, by our tests."], "caution": "Some of these results are doubtful; see the notes after them.", "values": {"net_doping_per_cm3": [1e+18, 1e+19, 1e+20, 1e+21], "seebeck_coefficient_microvolt_per_K": {"300 K": [718, 521, 326, 151], "600 K": [849, 650, 453, 264], "900 K": [916, 718, 520, 326]}, "seebeck_coefficient_with_scattering_by_density_of_states_microvolt_per_K": {"300 K": [622, 425, 236, 75], "600 K": [747, 549, 352, 164], "900 K": [825, 627, 429, 236]}, "seebeck_coefficient_by_axis_microvolt_per_K": {"a": {"300 K": [723, 525, 330, 156], "600 K": [854, 655, 458, 269], "900 K": [919, 721, 523, 328]}, "c": {"300 K": [700, 502, 307, 127], "600 K": [820, 622, 425, 237], "900 K": [901, 703, 505, 312]}}, "conductivity_over_relaxation_time_1e18_per_ohm_m_s": {"300 K": [0.0067, 0.067, 0.66, 5.9], "600 K": [0.0041, 0.041, 0.41, 3.8], "900 K": [0.003, 0.03, 0.3, 2.9]}, "conductivity_over_relaxation_time_by_axis_1e18_per_ohm_m_s": {"a": {"300 K": [0.0082, 0.082, 0.81, 7.3], "600 K": [0.0052, 0.052, 0.52, 4.9], "900 K": [0.0039, 0.039, 0.38, 3.7]}, "c": {"300 K": [0.0037, 0.037, 0.36, 3.0], "600 K": [0.0018, 0.018, 0.18, 1.6], "900 K": [0.0012, 0.012, 0.12, 1.1]}}, "fermi_level_below_the_valence_band_top_eV": {"300 K": [-0.14, -0.08, -0.02, 0.05], "600 K": [-0.37, -0.25, -0.13, -0.01], "900 K": [-0.63, -0.46, -0.28, -0.09]}, "conductivity_mass_in_electron_masses": {"300 K": [4.2, 4.2, 4.2, 4.8], "600 K": [6.9, 6.9, 6.9, 7.4], "900 K": [9.5, 9.5, 9.5, 9.9]}, "seebeck_mass_in_electron_masses": {"300 K": [5.7, 5.7, 5.8, 6.2], "600 K": [7.8, 7.8, 7.9, 8.2], "900 K": [8.8, 8.8, 8.8, 9.0]}, "highest_power_factor_over_relaxation_time_1e10_W_per_m_K2_s": {"300 K": 13, "600 K": 26, "900 K": 30}, "doping_at_that_power_factor_per_cm3": {"300 K": 1e+21, "600 K": 1e+21, "900 K": 1e+21}, "seebeck_coefficient_at_that_power_factor_microvolt_per_K": {"300 K": 151, "600 K": 264, "900 K": 326}, "gap_of_these_bands_eV": 3.82}, "structure": {"origin_choice": 2, "cell": {"a": 3.966, "c": 6.175}, "sites": [["K", "2c", 0.25, 0.25, 0.365], ["Na", "2a", 0.75, 0.25, 0], ["O", "2c", 0.25, 0.25, 0.7937]], "relaxed_in": "r²SCAN", "starting_structure": "a calculated one from the Materials Project"}, "ground_state": {"method": "r²SCAN", "program": "dft", "energy_above_hull_meV_per_atom": 2, "magnetic_order": "none"}, "notes_on_the_results": {"notes": ["The bands are r²SCAN's, corrected by a fit to HSE06's own levels at 60 k-points. Near the edges the fit misses a point that is left out of it by about 3 meV, on average.", "The bands have a gap of 3.82 eV, against a gap of 3.02 eV in r²SCAN with spin–orbit coupling.", "Within 0.3 eV of their top, the valence bands have maxima at Z (one valley), at Z (one valley, 0.03 eV lower), at a point near k = (0.15, 0.15, 0) (4 valleys, 0.12 eV lower), at Γ (one valley, 0.23 eV lower) and further off at other points. Here k is in the reciprocal axes of the conventional cell. Valleys with a barrier of under 15 meV between them count as one.", "The highest power factor is sought among the dopings of 10¹⁷ to 10²¹ per cm³ that give the coefficient the carriers' own sign, and leave the Fermi level within 0.5 eV of the gap. At 300, 600 and 900 K it is still rising at one of those limits."]}, "run_times": {"this_property": ["r²SCAN+SOC single point with band energies, 3 runs (6 atoms, 96 k-points): from 10 s (bands at 17 k-points) to 15 s (bands at 50 k-points) on 4 vCPUs (AMD EPYC), summing to 35 s.", "r²SCAN+SOC single point with band energies (6 atoms, 96 k-points, bands at 63 k-points): 9 s on 16 vCPUs (AMD EPYC).", "Gaussian-process model of a hybrid's correction to the bands, 3 runs: 1 to 2 s each on 4 vCPUs (Intel Xeon), summing to 5 s.", "HSE06+SOC single point with band energies, 2 runs (6 atoms, 75 k-points, light settings): 30 s (bands at 20 k-points) and 36 s (bands at 28 k-points) on 16 vCPUs (AMD EPYC).", "BoltzTraP2, band interpolation and Boltzmann transport (6 atoms, 7 bands, 98 irreducible k-points): 7 s on 4 vCPUs (Intel Xeon).", "BoltzTraP2, band interpolation and search for valleys (6 atoms, 7 bands, 98 irreducible k-points): 4 s on 4 vCPUs (Intel Xeon).", "Together these used 23 vCPU-minutes."]}}